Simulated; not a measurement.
{"material": "ZrGa on GaP(110)", "family": "metallic compounds on III–V and II–VI semiconductors", "design": {"semiconductor": "GaP", "face": "(110)", "contact": "ZrGa"}, "name": "ZrGa on GaP(110)", "semiconductor": "GaP", "semiconductor_face": "(110)", "contact": "ZrGa", "contact_structure": "relaxed from COD 1522708", "contact_space_group": "I4_1/amd", "spin": "none, so any magnetic order is left out", "terminating_element": null, "segregated_element": null, "method": "Periodic cells of alternating semiconductor and contact, each with two interfaces and its own orientation of the contact, which takes the strain. The learned potential PET-MAD chose each cell's endings and arrangement. Our DFT code then relaxed all but the semiconductor's middle in r²SCAN (PAW, 480 eV). A barrier joins r²SCAN's Fermi level to the bulk's HSE06 band edges through the electrostatic potential in that middle, with spin–orbit coupling in the valence edge. It and the interface energy are means of the cell's two interfaces. The interface energy is against the bulk semiconductor and the strained contact, whose strain energy is the learned potential's, at the chemical potentials given, which are in the middle of any range that is left free, and against the pure element for any added atoms. That with no reservoir has each cell at the potentials that favour it least, of those that the two crystals allow. A relaxation has settled once its forces are under 0.12 eV/Å and the next step promises under 0.03 eV, or once they are under 0.35 eV/Å and two steps have gained under 0.03 eV.", "check_against_measurements": {"summary": "This method failed its comparison with measurements on such contacts. Against 47 published barriers of cleanly laid contacts on III–V crystals, nearly all pure metals and two on an antimony-covered face, it was 0.30 eV off (root mean square), and 0.19 eV too low on average. The difference between two contacts on one crystal was 0.22 eV off, which is worse than the 0.17 eV of predicting none, though the difference between two semiconductors under one metal did beat that. These compounds, the ordered alloys and interface energies are unchecked. So these values are this method's, and aren't known to be a real contact's.", "properties": {}}, "notes": ["every interface is clean and at 0 K; the search lets the outer 3 to 4 Å of each crystal mix, which for a reactive metal can take up most or all of the contact, as that may be only 11 Å thick", "the search is short and can miss the lowest arrangement, and the barriers have no image lowering or band bending", "the k-mesh is shifted to leave out the zone's centre, so states at a band's very edge aren't sampled; a negative barrier means that the Fermi level lies in the band, and its size is rough", "VASP supplied the band edges' small steps from the k-mesh to the true extrema, and the spin–orbit shift"], "caution": "Some of these results are doubtful; see the notes after them.", "electron_barrier_eV": 1.24, "hole_barrier_eV": 1.0, "hse06_band_gap_eV": 2.23, "interface_energy_J_per_m2": 0.14, "interface_energy_with_no_reservoir_J_per_m2": 0.87, "values_are": "means over the cells", "cells_without_a_result": 0, "barrier_standard_error_eV": 0.08, "barrier_standard_error_is": "from the 0.14 eV by which such a contact's cells usually scatter", "chemical_potentials_against_the_elements_eV": {"Ga": -0.53, "P": -0.53, "Zr": -0.94}, "cells": [{"contact_face": "(001)", "contact_strains_percent": [-0.5, -6.2], "area_angstrom2": 84.0, "formula": "Ga81P53Zr42", "electron_barrier_eV": 1.15, "hole_barrier_eV": 1.08, "interface_energy_J_per_m2": 0.06, "rough_electron_barriers_at_the_semiconductors_upper_and_lower_faces_from_the_field_in_its_middle_eV": [1.21, 1.09], "k_mesh": [4, 4, 1], "largest_force_eV_per_angstrom": 0.119, "relaxation_settled": true, "thickest_mixed_layer_angstrom": 1.0, "contact_atoms": 77, "contact_atoms_over_3.6_angstrom_from_the_semiconductors": 50, "structure_from_the_learned_potential": {"lattice_angstrom": [[7.707, 0.0, 0.0], [0.0, 10.9, 0.0], [-0.003, -0.604, 40.646]], "species": ["Zr", "Zr", "Zr", "Zr", "Zr", "Zr", "Ga", "Ga", "Ga", "Ga", "Ga", "Ga", "Ga", "Ga", "Ga", "P", "Ga", "Zr", "Zr", "Zr", "Zr", "Zr", "Zr", "P", "P", "P", "Ga", "P", "P", "Ga", "Ga", "P", "P", "Ga", "Ga", "Ga", "Ga", "Ga", "Ga", "P", "P", "P", "P", "Ga", "P", "Ga", "P", "Ga", "P", "Ga", "P", "Ga", "P", "Ga", "P", "Ga", "P", "Ga", "P", "Ga", "P", "Ga", "P", "Ga", "P", "Ga", "P", "Ga", "P", "Ga", "P", "Ga", "P", "Ga", "P", "Ga", "P", "Ga", "P", "Ga", "P", "Ga", "P", "Ga", "P", "Ga", "P", "Ga", "P", "Ga", "P", "Ga", "P", "Ga", "P", "Ga", "P", "Ga", "P", "P", "P", "P", "Ga", "P", "Ga", "Ga", "Ga", "Ga", "Ga", "Ga", "Ga", "P", "P", "P", "P", "Ga", "P", "P", "Ga", "P", "P", "P", "Zr", "Zr", "Zr", "Zr", "Zr", "Zr", "Zr", "Zr", "Zr", "Zr", "Zr", "Zr", "Ga", "Ga", "Ga", "Ga", "Ga", "Ga", "Ga", "Ga", "Ga", "Ga", "Ga", "Ga", "Zr", "Zr", "Zr", "Zr", "Zr", "Zr", "Zr", "Zr", "Zr", "Zr", "Zr", "Zr", "Ga", "Ga", "Ga", "Ga", "Ga", "Ga", "Ga", "Ga", "Ga", "Ga", "Ga", "Ga", "Zr", "Zr", "Zr", "Zr", "Zr", "Zr"], "cartesian_positions_angstrom": [[2.0, 5.016, -15.578], [5.738, 5.017, -15.577], [5.888, 1.464, -15.484], [1.848, 1.466, -15.482], [1.894, 8.664, -15.494], [5.842, 8.664, -15.495], [3.867, 10.592, -14.949], [3.869, 6.895, -14.872], [3.87, 3.156, -14.792], [0.017, 10.497, -14.796], [0.015, 3.439, -14.68], [0.016, 6.642, -14.664], [3.871, 8.781, -13.423], [3.87, 5.082, -13.334], [0.017, 8.618, -13.274], [0.011, 1.396, -13.185], [3.867, 1.357, -13.114], [5.893, 3.182, -12.358], [1.842, 3.185, -12.364], [5.852, 10.536, -12.259], [1.883, 10.537, -12.263], [5.758, 6.904, -12.158], [1.976, 6.902, -12.159], [0.012, 4.972, -11.733], [3.866, 4.356, -11.159], [3.864, 8.86, -11.163], [7.717, 8.627, -10.864], [5.815, 1.45, -10.022], [1.914, 1.448, -10.024], [7.719, 10.908, -9.719], [3.864, 10.964, -9.717], [5.903, 6.882, -9.481], [1.816, 6.883, -9.484], [0.006, 5.402, -9.406], [3.86, 5.716, -9.273], [5.767, 2.619, -7.812], [1.952, 2.618, -7.812], [5.809, 8.307, -7.658], [1.916, 8.306, -7.659], [3.861, 9.643, -7.738], [7.715, 9.682, -7.68], [3.859, 4.004, -7.671], [0.007, 3.914, -7.664], [0.004, 0.048, -5.727], [5.786, 6.824, -5.801], [0.004, 5.431, -5.788], [5.77, 1.36, -5.802], [3.858, 0.01, -5.756], [1.93, 6.824, -5.801], [3.858, 5.439, -5.761], [1.944, 1.36, -5.802], [1.927, 2.725, -3.854], [0.0, 9.538, -3.854], [1.927, 8.175, -3.854], [0.0, 4.088, -3.854], [5.781, 2.725, -3.854], [3.854, 9.538, -3.854], [5.781, 8.175, -3.854], [3.854, 4.088, -3.854], [3.854, 5.45, -1.927], [1.927, 1.362, -1.927], [3.854, 0.0, -1.927], [1.927, 6.812, -1.927], [0.0, 5.45, -1.927], [5.781, 1.362, -1.927], [0.0, 0.0, -1.927], [5.781, 6.812, -1.927], [5.781, 8.175, 0.0], [3.854, 4.088, 0.0], [5.781, 2.725, 0.0], [3.854, 9.538, 0.0], [1.927, 8.175, 0.0], [0.0, 4.088, 0.0], [1.927, 2.725, 0.0], [0.0, 9.538, 0.0], [0.0, 0.0, 1.927], [5.781, 6.812, 1.927], [0.0, 5.45, 1.927], [5.781, 1.362, 1.927], [3.854, 0.0, 1.927], [1.927, 6.812, 1.927], [3.854, 5.45, 1.927], [1.927, 1.362, 1.927], [1.927, 2.725, 3.854], [0.0, 9.538, 3.854], [1.927, 8.175, 3.854], [0.0, 4.088, 3.854], [5.781, 2.725, 3.854], [3.854, 9.538, 3.854], [5.781, 8.175, 3.854], [3.854, 4.088, 3.854], [3.836, 5.431, 5.775], [1.928, 1.411, 5.825], [3.829, 0.015, 5.778], [1.908, 6.768, 5.755], [-0.015, 5.416, 5.801], [5.793, 1.335, 5.737], [0.037, 0.004, 5.781], [5.766, 6.784, 5.768], [3.814, 9.488, 7.653], [0.016, 9.481, 7.662], [3.863, 4.108, 7.76], [5.785, 2.739, 7.593], [-0.008, 4.122, 7.831], [5.772, 8.201, 7.638], [1.93, 8.109, 7.665], [1.919, 2.754, 7.797], [0.051, 5.781, 9.591], [3.671, 10.806, 9.576], [4.063, 5.643, 9.613], [0.011, 10.815, 9.586], [5.679, 1.122, 9.443], [1.831, 1.346, 9.705], [5.852, 7.124, 9.68], [2.059, 6.976, 9.706], [5.55, 3.168, 10.449], [7.709, 9.841, 11.86], [3.861, 9.802, 11.866], [7.699, 2.691, 11.964], [0.023, 6.136, 12.189], [3.842, 2.629, 12.216], [3.849, 6.223, 12.232], [5.817, 7.988, 12.352], [1.916, 7.993, 12.348], [1.978, 0.798, 12.359], [5.731, 0.752, 12.411], [1.999, 4.463, 12.7], [5.725, 4.497, 12.686], [7.716, 9.894, 14.587], [3.866, 9.882, 14.597], [0.016, 2.621, 14.718], [0.015, 6.239, 14.774], [3.875, 2.618, 14.79], [3.86, 6.248, 14.809], [1.93, 8.083, 15.283], [5.8, 8.078, 15.286], [5.797, 0.787, 15.302], [1.938, 0.789, 15.296], [1.937, 4.43, 15.45], [5.797, 4.433, 15.455], [1.933, 2.585, 17.054], [1.938, 9.883, 16.981], [1.935, 6.283, 17.063], [5.801, 2.586, 17.057], [5.794, 9.88, 16.982], [5.797, 6.284, 17.067], [3.866, 4.432, 17.79], [3.866, 0.779, 17.764], [3.865, 8.088, 17.767], [7.72, 4.429, 17.791], [7.72, 0.779, 17.763], [7.721, 8.089, 17.773], [1.939, 6.256, 19.861], [1.936, 2.61, 19.852], [1.936, 9.886, 19.831], [5.789, 6.256, 19.862], [5.792, 2.61, 19.854], [5.792, 9.886, 19.831], [7.718, 4.434, 20.647], [7.718, 0.799, 20.649], [7.718, 8.07, 20.648], [3.864, 4.429, 20.64], [3.864, 0.8, 20.642], [3.864, 8.074, 20.64], [1.934, 4.43, 22.231], [1.937, 0.809, 22.264], [1.931, 8.067, 22.259], [5.795, 4.431, 22.231], [5.791, 0.808, 22.264], [5.798, 8.067, 22.26], [7.718, 6.242, 23.079], [7.717, 2.622, 23.077], [7.718, 9.895, 23.051], [3.864, 6.244, 23.026], [3.866, 2.628, 23.052], [3.864, 9.885, 22.998]]}, "structure_relaxed_in_r2scan": {"lattice_angstrom": [[7.707, 0.0, 0.0], [0.0, 10.9, 0.0], [0.001, -0.627, 40.611]], "species": ["Zr", "Zr", "Zr", "Zr", "Zr", "Zr", "Ga", "Ga", "Ga", "Ga", "Ga", "Ga", "Ga", "Ga", "Ga", "P", "Ga", "Zr", "Zr", "Zr", "Zr", "Zr", "Zr", "P", "P", "P", "Ga", "P", "P", "Ga", "Ga", "P", "P", "Ga", "Ga", "Ga", "Ga", "Ga", "Ga", "P", "P", "P", "P", "Ga", "P", "Ga", "P", "Ga", "P", "Ga", "P", "Ga", "P", "Ga", "P", "Ga", "P", "Ga", "P", "Ga", "P", "Ga", "P", "Ga", "P", "Ga", "P", "Ga", "P", "Ga", "P", "Ga", "P", "Ga", "P", "Ga", "P", "Ga", "P", "Ga", "P", "Ga", "P", "Ga", "P", "Ga", "P", "Ga", "P", "Ga", "P", "Ga", "P", "Ga", "P", "Ga", "P", "Ga", "P", "P", "P", "P", "Ga", "P", "Ga", "Ga", "Ga", "Ga", "Ga", "Ga", "Ga", "P", "P", "P", "P", "Ga", "P", "P", "Ga", "P", "P", "P", "Zr", "Zr", "Zr", "Zr", "Zr", "Zr", "Zr", "Zr", "Zr", "Zr", "Zr", "Zr", "Ga", "Ga", "Ga", "Ga", "Ga", "Ga", "Ga", "Ga", "Ga", "Ga", "Ga", "Ga", "Zr", "Zr", "Zr", "Zr", "Zr", "Zr", "Zr", "Zr", "Zr", "Zr", "Zr", "Zr", "Ga", "Ga", "Ga", "Ga", "Ga", "Ga", "Ga", "Ga", "Ga", "Ga", "Ga", "Ga", "Zr", "Zr", "Zr", "Zr", "Zr", "Zr"], "cartesian_positions_angstrom": [[1.988, 5.027, -15.57], [5.737, 5.028, -15.571], [5.87, 1.477, -15.496], [1.854, 1.479, -15.495], [1.897, 8.661, -15.501], [5.829, 8.662, -15.501], [3.862, 10.607, -14.899], [3.863, 6.877, -14.868], [3.863, 3.186, -14.78], [0.009, 10.513, -14.825], [0.008, 3.426, -14.683], [0.009, 6.641, -14.628], [3.862, 8.756, -13.441], [3.863, 5.085, -13.291], [0.009, 8.659, -13.311], [0.008, 1.41, -13.207], [3.862, 1.405, -13.149], [5.89, 3.212, -12.326], [1.834, 3.212, -12.327], [5.809, 10.545, -12.315], [1.914, 10.546, -12.313], [5.74, 6.945, -12.209], [1.985, 6.946, -12.209], [0.008, 5.028, -11.814], [3.862, 4.298, -11.125], [3.862, 8.879, -11.177], [7.715, 8.704, -10.91], [5.808, 1.451, -10.002], [1.909, 1.453, -10.002], [7.713, 10.909, -9.713], [3.858, 10.96, -9.724], [5.88, 6.874, -9.516], [1.837, 6.874, -9.516], [0.004, 5.404, -9.449], [3.858, 5.682, -9.276], [5.769, 2.627, -7.813], [1.944, 2.626, -7.813], [5.806, 8.29, -7.676], [1.908, 8.289, -7.675], [3.857, 9.633, -7.736], [7.711, 9.673, -7.677], [3.856, 4.007, -7.644], [0.003, 3.939, -7.676], [0.002, 0.046, -5.734], [5.784, 6.824, -5.802], [0.002, 5.43, -5.8], [5.772, 1.363, -5.797], [3.856, 0.012, -5.765], [1.928, 6.824, -5.802], [3.856, 5.441, -5.762], [1.939, 1.363, -5.797], [1.927, 2.725, -3.854], [0.0, 9.538, -3.854], [1.927, 8.175, -3.854], [0.0, 4.088, -3.854], [5.781, 2.725, -3.854], [3.854, 9.538, -3.854], [5.781, 8.175, -3.854], [3.854, 4.088, -3.854], [3.854, 5.45, -1.927], [1.927, 1.362, -1.927], [3.854, 0.0, -1.927], [1.927, 6.812, -1.927], [0.0, 5.45, -1.927], [5.781, 1.362, -1.927], [0.0, 0.0, -1.927], [5.781, 6.812, -1.927], [5.781, 8.175, 0.0], [3.854, 4.088, 0.0], [5.781, 2.725, 0.0], [3.854, 9.538, 0.0], [1.927, 8.175, 0.0], [0.0, 4.088, 0.0], [1.927, 2.725, 0.0], [0.0, 9.538, 0.0], [0.0, 0.0, 1.927], [5.781, 6.812, 1.927], [0.0, 5.45, 1.927], [5.781, 1.362, 1.927], [3.854, 0.0, 1.927], [1.927, 6.812, 1.927], [3.854, 5.45, 1.927], [1.927, 1.362, 1.927], [1.927, 2.725, 3.854], [0.0, 9.538, 3.854], [1.927, 8.175, 3.854], [0.0, 4.088, 3.854], [5.781, 2.725, 3.854], [3.854, 9.538, 3.854], [5.781, 8.175, 3.854], [3.854, 4.088, 3.854], [3.839, 5.437, 5.773], [1.929, 1.411, 5.82], [3.828, 0.016, 5.782], [1.912, 6.772, 5.751], [-0.012, 5.42, 5.805], [5.797, 1.327, 5.73], [0.045, -0.0, 5.787], [5.772, 6.789, 5.767], [3.82, 9.486, 7.647], [0.036, 9.47, 7.656], [3.858, 4.096, 7.721], [5.767, 2.716, 7.599], [-0.017, 4.106, 7.812], [5.78, 8.202, 7.65], [1.949, 8.083, 7.69], [1.917, 2.74, 7.807], [0.053, 5.788, 9.552], [3.686, 10.812, 9.579], [4.125, 5.563, 9.61], [0.024, 10.813, 9.575], [5.696, 1.12, 9.429], [1.841, 1.331, 9.72], [5.857, 7.123, 9.683], [2.095, 6.915, 9.725], [5.579, 3.179, 10.464], [7.706, 9.881, 11.855], [3.858, 9.833, 11.862], [7.703, 2.708, 11.956], [0.01, 6.181, 12.225], [3.815, 2.665, 12.233], [3.84, 6.274, 12.292], [5.818, 8.019, 12.396], [1.903, 8.023, 12.399], [1.979, 0.82, 12.445], [5.719, 0.797, 12.461], [1.995, 4.503, 12.704], [5.697, 4.522, 12.698], [7.714, 9.903, 14.624], [3.865, 9.893, 14.647], [0.012, 2.636, 14.755], [0.01, 6.246, 14.827], [3.864, 2.627, 14.832], [3.856, 6.261, 14.874], [1.921, 8.094, 15.328], [5.802, 8.087, 15.321], [5.797, 0.802, 15.33], [1.931, 0.798, 15.321], [1.933, 4.44, 15.467], [5.792, 4.438, 15.467], [1.931, 2.593, 17.072], [1.93, 9.896, 17.001], [1.932, 6.286, 17.086], [5.795, 2.597, 17.072], [5.795, 9.891, 16.995], [5.792, 6.287, 17.092], [3.862, 4.439, 17.8], [3.866, 0.783, 17.771], [3.861, 8.104, 17.776], [7.715, 4.438, 17.796], [7.713, 0.79, 17.77], [7.719, 8.097, 17.78], [1.94, 6.256, 19.885], [1.934, 2.62, 19.871], [1.936, 9.888, 19.854], [5.788, 6.255, 19.886], [5.792, 2.619, 19.866], [5.79, 9.888, 19.853], [7.717, 4.438, 20.65], [7.717, 0.805, 20.638], [7.717, 8.072, 20.643], [3.863, 4.432, 20.641], [3.864, 0.806, 20.633], [3.863, 8.073, 20.639], [1.931, 4.436, 22.233], [1.939, 0.807, 22.247], [1.93, 8.078, 22.248], [5.796, 4.435, 22.233], [5.788, 0.81, 22.246], [5.797, 8.078, 22.246], [7.718, 6.252, 23.042], [7.719, 2.613, 23.043], [7.717, 9.904, 23.014], [3.864, 6.259, 23.003], [3.862, 2.62, 23.029], [3.865, 9.892, 22.971]]}}, {"contact_face": "(001)", "contact_strains_percent": [-0.5, -6.2], "area_angstrom2": 84.0, "formula": "Ga89P53Zr50", "electron_barrier_eV": 1.32, "hole_barrier_eV": 0.91, "interface_energy_J_per_m2": 0.03, "rough_electron_barriers_at_the_semiconductors_upper_and_lower_faces_from_the_field_in_its_middle_eV": [1.42, 1.23], "depth_of_the_deepest_atom_whose_bonding_differs_from_the_bulks_angstrom": 4.0, "k_mesh": [6, 2, 1], "largest_force_eV_per_angstrom": 0.113, "relaxation_settled": true, "thickest_mixed_layer_angstrom": 2.9, "contact_atoms": 86, "contact_atoms_over_3.6_angstrom_from_the_semiconductors": 59, "structure_from_the_learned_potential": {"lattice_angstrom": [[0.0, 5.45, 0.0], [-15.415, 0.0, 0.0], [-7.253, -1.265, 44.364]], "species": ["Ga", "Ga", "Ga", "Ga", "Ga", "Ga", "Zr", "Zr", "Zr", "Zr", "Zr", "Zr", "Ga", "Zr", "Zr", "Zr", "Zr", "Zr", "P", "P", "P", "P", "Ga", "Zr", "P", "Ga", "P", "Zr", "Ga", "Ga", "Ga", "Zr", "Ga", "Ga", "Ga", "Ga", "P", "P", "P", "P", "Ga", "P", "Ga", "P", "Ga", "P", "Ga", "P", "Ga", "P", "Ga", "P", "Ga", "P", "Ga", "P", "Ga", "P", "Ga", "P", "Ga", "P", "Ga", "P", "Ga", "P", "Ga", "P", "Ga", "P", "Ga", "P", "Ga", "P", "Ga", "P", "Ga", "P", "Ga", "P", "Ga", "P", "Ga", "P", "Ga", "P", "Ga", "P", "Ga", "P", "Ga", "P", "Ga", "P", "Ga", "P", "P", "P", "P", "P", "Ga", "Ga", "Ga", "Ga", "Ga", "Ga", "P", "P", "P", "Ga", "Ga", "P", "P", "P", "Ga", "Ga", "Ga", "Ga", "Ga", "Ga", "Ga", "P", "P", "P", "P", "P", "Zr", "Zr", "Zr", "Zr", "Zr", "Zr", "Zr", "Zr", "Zr", "Zr", "Zr", "Zr", "Ga", "Ga", "Ga", "Ga", "Ga", "Ga", "Ga", "Ga", "Ga", "Ga", "Ga", "Ga", "Zr", "Zr", "Zr", "Zr", "Zr", "Zr", "Zr", "Zr", "Zr", "Zr", "Zr", "Zr", "Ga", "Ga", "Ga", "Ga", "Ga", "Ga", "Ga", "Ga", "Ga", "Ga", "Ga", "Ga", "Zr", "Zr", "Zr", "Zr", "Zr", "Zr", "Zr", "Zr", "Zr", "Zr", "Zr", "Zr", "Ga", "Ga", "Ga", "Ga", "Ga", "Ga"], "cartesian_positions_angstrom": [[-11.39, 4.573, -15.293], [-13.938, 1.763, -15.243], [-8.801, 1.773, -15.17], [-1.06, 4.474, -15.179], [-3.66, 1.8, -15.181], [-6.282, 4.536, -15.111], [-6.229, 1.805, -14.51], [-1.091, 1.744, -14.482], [-11.377, 1.88, -14.468], [-3.66, 4.537, -14.472], [-13.868, 4.468, -14.379], [-8.908, 4.478, -14.352], [-11.488, 5.521, -12.461], [-14.003, 1.696, -12.457], [-8.729, 1.652, -12.333], [-1.04, 4.465, -12.32], [-3.711, 1.834, -12.337], [-6.238, 4.591, -12.224], [-6.24, 1.904, -11.93], [-1.157, 1.734, -11.848], [-3.613, 4.55, -11.849], [-8.865, 4.279, -11.712], [-13.747, 4.329, -11.584], [-11.249, 2.965, -11.312], [-13.264, 1.464, -9.743], [-5.297, 1.167, -9.794], [-9.614, 1.408, -9.687], [-0.103, 2.718, -9.712], [-15.223, 5.435, -9.714], [-7.642, 5.393, -9.699], [-11.463, 5.333, -9.686], [-2.549, 0.288, -9.7], [-2.141, 2.606, -7.819], [-5.736, 2.722, -7.847], [-9.582, 2.711, -7.714], [-13.392, 2.743, -7.626], [-3.864, 4.256, -7.836], [-7.695, 4.074, -7.738], [-11.504, 4.086, -7.672], [-0.008, 4.072, -7.598], [-11.517, 0.002, -5.752], [-13.469, 1.328, -5.774], [-7.667, 0.003, -5.798], [-9.608, 1.357, -5.782], [-3.889, -0.021, -5.792], [-5.765, 1.413, -5.83], [-0.045, 0.066, -5.715], [-1.984, 1.383, -5.779], [-9.634, 2.725, -3.854], [-11.561, 4.088, -3.854], [-5.781, 2.725, -3.854], [-7.708, 4.088, -3.854], [-1.927, 2.725, -3.854], [-3.854, 4.088, -3.854], [-13.488, 2.725, -3.854], [0.0, 4.088, -3.854], [-7.708, 0.0, -1.927], [-9.634, 1.362, -1.927], [-3.854, 0.0, -1.927], [-5.781, 1.362, -1.927], [0.0, 0.0, -1.927], [-1.927, 1.362, -1.927], [-11.561, 0.0, -1.927], [-13.488, 1.362, -1.927], [-5.781, 2.725, 0.0], [-7.708, 4.088, 0.0], [-1.927, 2.725, 0.0], [-3.854, 4.088, 0.0], [-13.488, 2.725, 0.0], [0.0, 4.088, 0.0], [-9.634, 2.725, 0.0], [-11.561, 4.088, 0.0], [-3.854, 0.0, 1.927], [-5.781, 1.362, 1.927], [0.0, 0.0, 1.927], [-1.927, 1.362, 1.927], [-11.561, 0.0, 1.927], [-13.488, 1.362, 1.927], [-7.708, 0.0, 1.927], [-9.634, 1.362, 1.927], [-1.927, 2.725, 3.854], [-3.854, 4.088, 3.854], [-13.488, 2.725, 3.854], [0.0, 4.088, 3.854], [-9.634, 2.725, 3.854], [-11.561, 4.088, 3.854], [-5.781, 2.725, 3.854], [-7.708, 4.088, 3.854], [0.013, 0.006, 5.764], [-1.93, 1.337, 5.735], [-11.549, -0.012, 5.798], [-13.473, 1.359, 5.78], [-7.726, -0.013, 5.798], [-9.638, 1.374, 5.823], [-3.873, 0.005, 5.764], [-5.803, 1.358, 5.779], [-3.86, 4.061, 7.656], [-15.422, 4.065, 7.659], [-7.721, 4.097, 7.756], [-11.561, 4.1, 7.758], [-1.932, 2.726, 7.619], [-13.489, 2.735, 7.698], [-5.793, 2.732, 7.697], [-9.641, 2.717, 7.789], [-3.818, 5.433, 9.551], [-0.051, 5.436, 9.557], [-1.936, 1.347, 9.49], [-5.726, 1.324, 9.587], [-13.561, 1.332, 9.59], [-11.637, 5.42, 9.735], [-7.649, 5.411, 9.738], [-9.641, 1.304, 9.735], [-3.754, 4.187, 11.524], [-0.123, 4.187, 11.529], [-1.942, 2.473, 11.526], [-5.479, 2.569, 11.556], [-13.807, 2.574, 11.564], [-11.743, 3.942, 11.67], [-7.552, 3.927, 11.669], [-9.653, 2.658, 11.653], [-1.936, 4.564, 13.257], [-4.474, 1.802, 13.695], [-14.812, 1.805, 13.699], [-7.073, 4.752, 13.826], [-12.209, 4.758, 13.83], [-9.644, 1.664, 13.827], [-12.232, 2.008, 14.133], [-7.053, 2.001, 14.132], [-14.74, 4.605, 14.169], [-4.543, 4.599, 14.171], [-9.64, 4.452, 14.171], [-1.934, 1.805, 14.291], [-1.934, 4.572, 16.155], [-4.51, 1.872, 16.335], [-14.768, 1.905, 16.337], [-7.074, 4.584, 16.396], [-12.213, 4.602, 16.399], [-9.64, 1.897, 16.39], [-12.211, 1.887, 17.031], [-7.07, 1.865, 17.027], [-9.643, 4.617, 17.034], [-14.804, 4.63, 17.032], [-4.48, 4.591, 17.028], [-1.93, 1.865, 17.062], [-10.928, 3.248, 18.69], [-8.356, 0.518, 18.695], [-0.66, 3.263, 18.66], [-13.508, 0.534, 18.676], [-5.777, 3.229, 18.67], [-3.206, 0.494, 18.659], [-13.503, 3.259, 19.452], [-10.934, 0.522, 19.456], [-3.217, 3.227, 19.459], [-0.65, 0.534, 19.467], [-8.351, 3.241, 19.446], [-5.776, 0.505, 19.444], [-10.928, 3.245, 21.524], [-8.36, 0.512, 21.522], [-0.646, 3.259, 21.515], [-13.496, 0.532, 21.52], [-5.785, 3.235, 21.514], [-3.214, 0.519, 21.513], [-13.494, 3.256, 22.318], [-10.928, 0.52, 22.317], [-3.214, 3.245, 22.303], [-0.645, 0.534, 22.315], [-8.357, 3.239, 22.305], [-5.786, 0.513, 22.295], [-12.211, 1.886, 23.928], [-9.644, 4.596, 23.921], [-1.927, 1.897, 23.917], [-14.774, 4.623, 23.924], [-7.073, 1.868, 23.907], [-4.5, 4.608, 23.903], [-12.21, 4.613, 24.725], [-9.64, 1.871, 24.712], [-1.93, 4.624, 24.704], [-14.777, 1.9, 24.727], [-7.071, 4.594, 24.696], [-4.5, 1.885, 24.691], [-14.772, 4.631, 26.785], [-12.21, 1.889, 26.794], [-4.495, 4.623, 26.745], [-1.926, 1.916, 26.769], [-9.64, 4.594, 26.781], [-7.073, 1.857, 26.755], [-14.784, 1.914, 27.585], [-12.213, 4.604, 27.577], [-4.51, 1.893, 27.518], [-1.925, 4.66, 27.534], [-9.629, 1.876, 27.554], [-7.058, 4.57, 27.541]]}, "structure_relaxed_in_r2scan": {"lattice_angstrom": [[0.0, 5.45, 0.0], [-15.415, 0.0, 0.0], [-7.271, -1.288, 44.316]], "species": ["Ga", "Ga", "Ga", "Ga", "Ga", "Ga", "Zr", "Zr", "Zr", "Zr", "Zr", "Zr", "Ga", "Zr", "Zr", "Zr", "Zr", "Zr", "P", "P", "P", "P", "Ga", "Zr", "P", "Ga", "P", "Zr", "Ga", "Ga", "Ga", "Zr", "Ga", "Ga", "Ga", "Ga", "P", "P", "P", "P", "Ga", "P", "Ga", "P", "Ga", "P", "Ga", "P", "Ga", "P", "Ga", "P", "Ga", "P", "Ga", "P", "Ga", "P", "Ga", "P", "Ga", "P", "Ga", "P", "Ga", "P", "Ga", "P", "Ga", "P", "Ga", "P", "Ga", "P", "Ga", "P", "Ga", "P", "Ga", "P", "Ga", "P", "Ga", "P", "Ga", "P", "Ga", "P", "Ga", "P", "Ga", "P", "Ga", "P", "Ga", "P", "P", "P", "P", "P", "Ga", "Ga", "Ga", "Ga", "Ga", "Ga", "P", "P", "P", "Ga", "Ga", "P", "P", "P", "Ga", "Ga", "Ga", "Ga", "Ga", "Ga", "Ga", "P", "P", "P", "P", "P", "Zr", "Zr", "Zr", "Zr", "Zr", "Zr", "Zr", "Zr", "Zr", "Zr", "Zr", "Zr", "Ga", "Ga", "Ga", "Ga", "Ga", "Ga", "Ga", "Ga", "Ga", "Ga", "Ga", "Ga", "Zr", "Zr", "Zr", "Zr", "Zr", "Zr", "Zr", "Zr", "Zr", "Zr", "Zr", "Zr", "Ga", "Ga", "Ga", "Ga", "Ga", "Ga", "Ga", "Ga", "Ga", "Ga", "Ga", "Ga", "Zr", "Zr", "Zr", "Zr", "Zr", "Zr", "Zr", "Zr", "Zr", "Zr", "Zr", "Zr", "Ga", "Ga", "Ga", "Ga", "Ga", "Ga"], "cartesian_positions_angstrom": [[-11.378, 4.629, -15.303], [-13.918, 1.781, -15.23], [-8.778, 1.785, -15.17], [-1.043, 4.462, -15.193], [-3.64, 1.794, -15.168], [-6.258, 4.542, -15.1], [-6.21, 1.812, -14.527], [-1.068, 1.73, -14.483], [-11.35, 1.958, -14.466], [-3.634, 4.53, -14.482], [-13.863, 4.486, -14.362], [-8.894, 4.483, -14.36], [-11.449, 5.47, -12.595], [-13.996, 1.654, -12.408], [-8.715, 1.65, -12.309], [-1.027, 4.431, -12.352], [-3.684, 1.82, -12.302], [-6.243, 4.581, -12.229], [-6.214, 1.916, -11.938], [-1.128, 1.698, -11.865], [-3.608, 4.534, -11.845], [-8.881, 4.282, -11.713], [-13.732, 4.278, -11.577], [-11.214, 2.974, -11.327], [-13.275, 1.477, -9.731], [-5.293, 1.166, -9.799], [-9.631, 1.406, -9.688], [-0.148, 2.676, -9.714], [-15.21, 5.398, -9.741], [-7.632, 5.365, -9.721], [-11.467, 5.321, -9.713], [-2.549, 0.197, -9.671], [-2.196, 2.57, -7.847], [-5.759, 2.714, -7.848], [-9.609, 2.715, -7.719], [-13.409, 2.745, -7.628], [-3.894, 4.263, -7.821], [-7.709, 4.079, -7.735], [-11.525, 4.093, -7.668], [-0.044, 4.048, -7.603], [-11.529, 0.006, -5.755], [-13.478, 1.334, -5.772], [-7.675, 0.006, -5.796], [-9.616, 1.36, -5.786], [-3.894, -0.008, -5.783], [-5.778, 1.415, -5.821], [-0.049, 0.059, -5.729], [-1.987, 1.388, -5.783], [-9.634, 2.725, -3.854], [-11.561, 4.088, -3.854], [-5.781, 2.725, -3.854], [-7.708, 4.088, -3.854], [-1.927, 2.725, -3.854], [-3.854, 4.088, -3.854], [-13.488, 2.725, -3.854], [0.0, 4.088, -3.854], [-7.708, 0.0, -1.927], [-9.634, 1.362, -1.927], [-3.854, 0.0, -1.927], [-5.781, 1.362, -1.927], [0.0, 0.0, -1.927], [-1.927, 1.362, -1.927], [-11.561, 0.0, -1.927], [-13.488, 1.362, -1.927], [-5.781, 2.725, 0.0], [-7.708, 4.088, 0.0], [-1.927, 2.725, 0.0], [-3.854, 4.088, 0.0], [-13.488, 2.725, 0.0], [0.0, 4.088, 0.0], [-9.634, 2.725, 0.0], [-11.561, 4.088, 0.0], [-3.854, 0.0, 1.927], [-5.781, 1.362, 1.927], [0.0, 0.0, 1.927], [-1.927, 1.362, 1.927], [-11.561, 0.0, 1.927], [-13.488, 1.362, 1.927], [-7.708, 0.0, 1.927], [-9.634, 1.362, 1.927], [-1.927, 2.725, 3.854], [-3.854, 4.088, 3.854], [-13.488, 2.725, 3.854], [0.0, 4.088, 3.854], [-9.634, 2.725, 3.854], [-11.561, 4.088, 3.854], [-5.781, 2.725, 3.854], [-7.708, 4.088, 3.854], [0.01, 0.009, 5.768], [-1.929, 1.348, 5.748], [-11.549, -0.008, 5.8], [-13.475, 1.361, 5.781], [-7.725, -0.009, 5.8], [-9.637, 1.376, 5.817], [-3.869, 0.008, 5.768], [-5.8, 1.361, 5.78], [-3.858, 4.074, 7.666], [-15.42, 4.076, 7.667], [-7.717, 4.097, 7.752], [-11.561, 4.098, 7.751], [-1.932, 2.738, 7.637], [-13.487, 2.742, 7.699], [-5.792, 2.739, 7.699], [-9.639, 2.718, 7.788], [-3.821, 5.448, 9.566], [-0.044, 5.454, 9.566], [-1.934, 1.364, 9.518], [-5.734, 1.337, 9.593], [-13.548, 1.345, 9.596], [-11.63, 5.417, 9.73], [-7.653, 5.411, 9.732], [-9.64, 1.304, 9.733], [-3.766, 4.171, 11.519], [-0.107, 4.181, 11.52], [-1.934, 2.453, 11.583], [-5.491, 2.538, 11.597], [-13.799, 2.55, 11.601], [-11.735, 3.944, 11.69], [-7.554, 3.934, 11.691], [-9.648, 2.61, 11.691], [-1.933, 4.574, 13.167], [-4.447, 1.814, 13.703], [-14.836, 1.82, 13.704], [-7.068, 4.752, 13.849], [-12.208, 4.765, 13.851], [-9.643, 1.698, 13.881], [-12.252, 1.995, 14.128], [-7.032, 1.982, 14.131], [-14.737, 4.62, 14.192], [-4.54, 4.607, 14.19], [-9.64, 4.478, 14.184], [-1.933, 1.804, 14.317], [-1.932, 4.573, 16.148], [-4.501, 1.856, 16.362], [-14.778, 1.903, 16.364], [-7.068, 4.582, 16.442], [-12.215, 4.602, 16.443], [-9.639, 1.89, 16.444], [-12.217, 1.887, 17.04], [-7.064, 1.857, 17.038], [-9.642, 4.615, 17.053], [-14.813, 4.631, 17.045], [-4.47, 4.574, 17.045], [-1.929, 1.87, 17.095], [-10.93, 3.247, 18.704], [-8.354, 0.511, 18.715], [-0.662, 3.278, 18.682], [-13.513, 0.54, 18.693], [-5.772, 3.215, 18.683], [-3.208, 0.48, 18.68], [-13.504, 3.269, 19.44], [-10.936, 0.518, 19.446], [-3.215, 3.208, 19.461], [-0.651, 0.556, 19.464], [-8.349, 3.237, 19.434], [-5.777, 0.489, 19.438], [-10.928, 3.236, 21.529], [-8.359, 0.506, 21.531], [-0.646, 3.262, 21.524], [-13.492, 0.534, 21.527], [-5.786, 3.23, 21.526], [-3.211, 0.518, 21.521], [-13.494, 3.256, 22.314], [-10.927, 0.511, 22.315], [-3.216, 3.243, 22.298], [-0.642, 0.537, 22.31], [-8.358, 3.232, 22.299], [-5.786, 0.508, 22.288], [-12.215, 1.879, 23.906], [-9.643, 4.585, 23.903], [-1.929, 1.902, 23.904], [-14.772, 4.626, 23.904], [-7.076, 1.862, 23.886], [-4.498, 4.61, 23.883], [-12.208, 4.604, 24.697], [-9.643, 1.856, 24.678], [-1.927, 4.629, 24.666], [-14.78, 1.901, 24.701], [-7.068, 4.587, 24.661], [-4.504, 1.889, 24.657], [-14.774, 4.633, 26.77], [-12.21, 1.869, 26.77], [-4.496, 4.642, 26.718], [-1.925, 1.927, 26.749], [-9.633, 4.565, 26.768], [-7.074, 1.839, 26.731], [-14.788, 1.918, 27.542], [-12.21, 4.587, 27.541], [-4.512, 1.905, 27.484], [-1.928, 4.672, 27.49], [-9.631, 1.845, 27.51], [-7.05, 4.554, 27.509]]}}, {"contact_face": "(001)", "contact_strains_percent": [5.5, -0.5], "area_angstrom2": 63.0, "formula": "Ga55P41Zr26", "electron_barrier_eV": 1.24, "hole_barrier_eV": 1.0, "interface_energy_J_per_m2": 0.33, "rough_electron_barriers_at_the_semiconductors_upper_and_lower_faces_from_the_field_in_its_middle_eV": [1.15, 1.33], "k_mesh": [6, 2, 1], "largest_force_eV_per_angstrom": 0.052, "relaxation_settled": true, "thickest_mixed_layer_angstrom": 2.2, "contact_atoms": 42, "contact_atoms_over_3.6_angstrom_from_the_semiconductors": 24, "structure_from_the_learned_potential": {"lattice_angstrom": [[0.0, 5.45, 0.0], [-11.561, 0.0, 0.0], [0.524, -2.642, 39.313]], "species": ["Ga", "Ga", "Ga", "Ga", "Zr", "Zr", "Zr", "Zr", "Zr", "Zr", "Zr", "Zr", "P", "P", "Ga", "Ga", "Ga", "P", "Ga", "Zr", "P", "P", "Ga", "Ga", "Ga", "P", "Ga", "P", "P", "Ga", "P", "Ga", "P", "Ga", "P", "Ga", "P", "Ga", "P", "Ga", "P", "Ga", "P", "Ga", "P", "Ga", "P", "Ga", "P", "Ga", "P", "Ga", "P", "Ga", "P", "Ga", "P", "Ga", "P", "Ga", "P", "Ga", "P", "Ga", "P", "Ga", "P", "Ga", "P", "Ga", "P", "P", "Ga", "P", "P", "Ga", "Ga", "Ga", "P", "Ga", "Ga", "P", "P", "Ga", "Ga", "P", "P", "Ga", "Zr", "P", "Ga", "P", "P", "P", "Zr", "Zr", "Zr", "Zr", "Zr", "Zr", "Zr", "Zr", "Ga", "Ga", "Ga", "Ga", "Ga", "Ga", "Ga", "Ga", "Zr", "Zr", "Zr", "Zr", "Zr", "Zr", "Zr", "Zr", "Ga", "Ga", "Ga", "Ga"], "cartesian_positions_angstrom": [[-0.5, 4.334, -15.232], [-9.168, 1.58, -15.168], [-3.398, 1.6, -15.126], [-6.29, 4.303, -15.12], [-9.166, 4.308, -14.573], [-3.381, 4.317, -14.587], [-6.304, 1.577, -14.503], [-0.471, 1.611, -14.517], [-0.198, 4.337, -12.495], [-9.302, 1.599, -12.321], [-6.441, 4.123, -12.239], [-3.492, 1.78, -12.236], [-3.528, 4.553, -12.096], [-9.16, 4.25, -11.937], [-0.612, 1.644, -11.773], [-6.431, 1.382, -11.749], [-1.886, 3.634, -10.427], [-5.268, 2.619, -10.142], [-7.83, 5.283, -9.911], [-4.477, 5.371, -9.866], [-9.657, 1.332, -9.674], [-2.144, 1.336, -9.63], [-0.054, 5.398, -9.679], [-9.632, 2.697, -7.764], [-5.733, 2.826, -7.702], [-7.714, 4.097, -7.794], [-1.977, 2.756, -7.623], [-0.01, 4.069, -7.691], [-3.835, 4.188, -7.617], [0.025, -0.011, -5.773], [-1.904, 1.347, -5.751], [-7.719, -0.019, -5.813], [-9.624, 1.367, -5.798], [-3.849, 0.048, -5.715], [-5.798, 1.364, -5.828], [-9.634, 2.725, -3.854], [0.0, 4.088, -3.854], [-5.781, 2.725, -3.854], [-7.708, 4.088, -3.854], [-1.927, 2.725, -3.854], [-3.854, 4.088, -3.854], [-7.708, 0.0, -1.927], [-9.634, 1.362, -1.927], [-3.854, 0.0, -1.927], [-5.781, 1.362, -1.927], [0.0, 0.0, -1.927], [-1.927, 1.362, -1.927], [-5.781, 2.725, 0.0], [-7.708, 4.088, 0.0], [-1.927, 2.725, 0.0], [-3.854, 4.088, 0.0], [-9.634, 2.725, 0.0], [0.0, 4.088, 0.0], [-3.854, 0.0, 1.927], [-5.781, 1.362, 1.927], [0.0, 0.0, 1.927], [-1.927, 1.362, 1.927], [-7.708, 0.0, 1.927], [-9.634, 1.362, 1.927], [-1.927, 2.725, 3.854], [-3.854, 4.088, 3.854], [-9.634, 2.725, 3.854], [0.0, 4.088, 3.854], [-5.781, 2.725, 3.854], [-7.708, 4.088, 3.854], [0.031, 0.025, 5.739], [-1.943, 1.333, 5.74], [-7.705, -0.036, 5.813], [-9.613, 1.361, 5.794], [-3.892, -0.003, 5.787], [-5.793, 1.365, 5.803], [-11.539, 4.079, 7.627], [-1.952, 2.82, 7.533], [-7.71, 4.036, 7.754], [-3.883, 4.128, 7.765], [-5.786, 2.682, 7.769], [-9.63, 2.656, 7.768], [-0.14, 5.353, 9.587], [-1.948, 1.478, 9.479], [-7.705, 5.352, 9.719], [-3.957, 5.519, 9.725], [-9.674, 1.189, 9.68], [-5.851, 1.401, 9.746], [-1.482, 3.461, 10.769], [-9.348, 2.489, 11.627], [-3.582, 4.149, 11.702], [-7.735, 4.116, 11.724], [-5.817, 2.588, 11.918], [-1.805, 0.672, 12.055], [-11.536, 2.703, 12.371], [-0.145, 4.446, 13.973], [-8.544, 1.689, 14.11], [-2.862, 1.637, 14.254], [-5.75, 4.432, 14.328], [-8.366, 4.46, 14.425], [-3.136, 4.402, 14.542], [-5.735, 1.68, 14.616], [-11.51, 1.615, 14.661], [-11.536, 4.367, 16.758], [-8.658, 1.691, 16.76], [-2.89, 1.66, 16.836], [-5.758, 4.389, 16.908], [-8.645, 4.409, 17.335], [-2.872, 4.39, 17.398], [-5.771, 1.671, 17.422], [-11.544, 1.657, 17.427], [-1.422, 3.034, 19.059], [-10.092, 0.298, 19.033], [-7.23, 3.03, 19.072], [-4.306, 0.307, 19.096], [-1.416, 0.302, 19.692], [-10.098, 3.033, 19.669], [-7.226, 0.307, 19.704], [-4.316, 3.03, 19.728], [-4.324, 0.307, 21.895], [-1.423, 3.043, 21.868], [-10.087, 0.308, 21.851], [-7.199, 3.023, 21.876], [-4.325, 3.042, 22.538], [-1.421, 0.305, 22.497], [-10.088, 3.046, 22.476], [-7.191, 0.297, 22.515]]}, "structure_relaxed_in_r2scan": {"lattice_angstrom": [[0.0, 5.45, 0.0], [-11.561, 0.0, 0.0], [0.513, -2.637, 39.297]], "species": ["Ga", "Ga", "Ga", "Ga", "Zr", "Zr", "Zr", "Zr", "Zr", "Zr", "Zr", "Zr", "P", "P", "Ga", "Ga", "Ga", "P", "Ga", "Zr", "P", "P", "Ga", "Ga", "Ga", "P", "Ga", "P", "P", "Ga", "P", "Ga", "P", "Ga", "P", "Ga", "P", "Ga", "P", "Ga", "P", "Ga", "P", "Ga", "P", "Ga", "P", "Ga", "P", "Ga", "P", "Ga", "P", "Ga", "P", "Ga", "P", "Ga", "P", "Ga", "P", "Ga", "P", "Ga", "P", "Ga", "P", "Ga", "P", "Ga", "P", "P", "Ga", "P", "P", "Ga", "Ga", "Ga", "P", "Ga", "Ga", "P", "P", "Ga", "Ga", "P", "P", "Ga", "Zr", "P", "Ga", "P", "P", "P", "Zr", "Zr", "Zr", "Zr", "Zr", "Zr", "Zr", "Zr", "Ga", "Ga", "Ga", "Ga", "Ga", "Ga", "Ga", "Ga", "Zr", "Zr", "Zr", "Zr", "Zr", "Zr", "Zr", "Zr", "Ga", "Ga", "Ga", "Ga"], "cartesian_positions_angstrom": [[-0.489, 4.321, -15.246], [-9.16, 1.586, -15.173], [-3.388, 1.592, -15.112], [-6.274, 4.287, -15.116], [-9.162, 4.307, -14.584], [-3.362, 4.308, -14.613], [-6.3, 1.553, -14.531], [-0.437, 1.6, -14.552], [-0.202, 4.344, -12.502], [-9.289, 1.603, -12.293], [-6.461, 4.108, -12.246], [-3.521, 1.774, -12.22], [-3.523, 4.546, -12.122], [-9.187, 4.236, -11.947], [-0.598, 1.677, -11.798], [-6.436, 1.36, -11.762], [-1.912, 3.655, -10.438], [-5.284, 2.547, -10.102], [-7.853, 5.248, -9.927], [-4.468, 5.287, -9.885], [-9.666, 1.317, -9.656], [-2.193, 1.322, -9.617], [-0.098, 5.438, -9.684], [-9.635, 2.712, -7.774], [-5.726, 2.815, -7.687], [-7.704, 4.104, -7.785], [-1.995, 2.74, -7.638], [-0.025, 4.072, -7.714], [-3.838, 4.183, -7.598], [0.02, -0.015, -5.79], [-1.904, 1.35, -5.749], [-7.728, -0.006, -5.816], [-9.635, 1.379, -5.804], [-3.852, 0.054, -5.714], [-5.803, 1.365, -5.808], [-9.634, 2.725, -3.854], [0.0, 4.088, -3.854], [-5.781, 2.725, -3.854], [-7.708, 4.088, -3.854], [-1.927, 2.725, -3.854], [-3.854, 4.088, -3.854], [-7.708, 0.0, -1.927], [-9.634, 1.362, -1.927], [-3.854, 0.0, -1.927], [-5.781, 1.362, -1.927], [0.0, 0.0, -1.927], [-1.927, 1.362, -1.927], [-5.781, 2.725, 0.0], [-7.708, 4.088, 0.0], [-1.927, 2.725, 0.0], [-3.854, 4.088, 0.0], [-9.634, 2.725, 0.0], [0.0, 4.088, 0.0], [-3.854, 0.0, 1.927], [-5.781, 1.362, 1.927], [0.0, 0.0, 1.927], [-1.927, 1.362, 1.927], [-7.708, 0.0, 1.927], [-9.634, 1.362, 1.927], [-1.927, 2.725, 3.854], [-3.854, 4.088, 3.854], [-9.634, 2.725, 3.854], [0.0, 4.088, 3.854], [-5.781, 2.725, 3.854], [-7.708, 4.088, 3.854], [0.029, 0.021, 5.745], [-1.944, 1.332, 5.736], [-7.71, -0.034, 5.818], [-9.617, 1.366, 5.798], [-3.894, -0.006, 5.793], [-5.795, 1.368, 5.798], [-11.546, 4.072, 7.62], [-1.958, 2.807, 7.538], [-7.709, 4.035, 7.757], [-3.883, 4.132, 7.766], [-5.783, 2.684, 7.773], [-9.636, 2.657, 7.786], [-0.134, 5.355, 9.573], [-1.933, 1.493, 9.492], [-7.705, 5.344, 9.723], [-3.924, 5.534, 9.731], [-9.68, 1.182, 9.692], [-5.845, 1.394, 9.746], [-1.443, 3.491, 10.792], [-9.326, 2.45, 11.668], [-3.525, 4.182, 11.705], [-7.742, 4.109, 11.718], [-5.856, 2.552, 11.92], [-1.81, 0.75, 12.111], [-11.524, 2.704, 12.391], [-0.164, 4.482, 13.956], [-8.509, 1.691, 14.076], [-2.886, 1.671, 14.261], [-5.743, 4.43, 14.358], [-8.352, 4.474, 14.441], [-3.132, 4.433, 14.56], [-5.736, 1.65, 14.598], [-11.494, 1.634, 14.69], [-11.534, 4.347, 16.764], [-8.658, 1.69, 16.769], [-2.88, 1.676, 16.859], [-5.754, 4.399, 16.937], [-8.643, 4.405, 17.345], [-2.859, 4.4, 17.408], [-5.769, 1.681, 17.434], [-11.55, 1.64, 17.452], [-1.424, 3.032, 19.064], [-10.087, 0.297, 19.041], [-7.238, 3.034, 19.078], [-4.301, 0.309, 19.109], [-1.425, 0.3, 19.675], [-10.089, 3.033, 19.642], [-7.211, 0.311, 19.672], [-4.328, 3.033, 19.703], [-4.324, 0.313, 21.907], [-1.42, 3.043, 21.876], [-10.094, 0.312, 21.861], [-7.197, 3.024, 21.889], [-4.325, 3.04, 22.524], [-1.423, 0.297, 22.484], [-10.085, 3.047, 22.443], [-7.194, 0.302, 22.49]]}}], "notes_on_the_results": {"notes": ["in 2 of its 3 cells the two crystals have mixed, so the interface isn't abrupt: the barrier there is that of the mixed layer found, and not of the contact's own crystal and face, and the interface energy includes the heat of that reaction, as far as this thin cell and short search let it go", "the search could add or remove atoms at the chemical potentials given, as if from a reservoir, and the interface energy includes what that gained; had the two crystals been their only source, with pure elements left over, the same cells would give 0.87 J/m², or less if those elements reacted in turn"]}, "run_times": ["structure search with the learned potential PET-MAD, 3 runs (122 to 192 atoms): 719 to 985 s each on 16 vCPUs (AMD EPYC).", "r²SCAN relaxation in our DFT code, 2 runs (122 to 176 atoms): 178 to 179 s each on 16 vCPUs (AMD EPYC).", "r²SCAN single point in our DFT code (176 atoms): 423 s on 60 vCPUs (AMD EPYC).", "r²SCAN relaxation in our DFT code (192 atoms): 192 s on 60 vCPUs (Intel Xeon).", "r²SCAN single point in our DFT code (192 atoms): 180 s on 60 vCPUs (AMD EPYC).", "r²SCAN single point in our DFT code (122 atoms): 99 s on 16 vCPUs (AMD EPYC)."]}